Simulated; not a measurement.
{"formula": "Sc3SiSe", "space_group": "P2_1/m", "property": "magnetic moments under pressure", "method": {"name": "r²SCAN, from cells of slightly less and more volume with the shape and atoms relaxed, at 0 K", "program": "dft", "known_error": "In our tests of r²SCAN on three strongly magnetic metals, the net moment's fall with pressure was within 12% of the measured one in two of them, but three times too small in YFe₂, and in 29 crystals whose d ln m/d ln V was 1 or more, another meta-GGA found no magnetic order in half, and typically differed by a factor of two in the rest."}, "caution": "Some of these results are doubtful; see the notes after them.", "values": {"log_moment_slope_with_log_volume": null, "hydrostatic_bulk_modulus_GPa": 71.2}, "structure": {"cell": {"a": 7.624, "b": 3.786, "c": 7.644, "beta": 95.09}, "sites": [["Sc", "2e", 0.1085, 0.25, 0.371], ["Sc", "2e", 0.6176, 0.25, 0.3311], ["Sc", "2e", 0.8444, 0.25, 0.9878], ["Si", "2e", 0.1364, 0.25, 0.7488], ["Se", "2e", 0.6397, 0.25, 0.6826]], "relaxed_in": "r²SCAN", "starting_structure": "a calculated one from the Alexandria database"}, "ground_state": {"method": "r²SCAN", "program": "dft", "energy_above_hull_meV_per_atom": 102, "magnetic_order": "ferromagnetic", "kind_of_order_is_decided_in_this_method": false}, "notes_on_the_results": {"notes": ["With 2% less and more volume (steps of 0.02 in ln V), and the shape and atoms relaxed, in the same magnetic order, the pressure changes by +1.46 and −1.38 GPa, which is a bulk modulus of 71.2 GPa. Each 1% of volume changes a by 0.40%, b by 0.29% and c by 0.30%, and the angles too.", "The integral of the spin density's size, which is 0.12 μB per atom, changes by +0.42% when squeezed and by +1.57% when stretched. Those make no single slope, as where the spin state changes. The squeezed side alone gives a d ln m/d ln V of −0.21 and the stretched side 0.78, and neither counts as a result.", "The remaining notes are on the crystal's structure and ground state.", "The magnetic order is undecided, since the lowest states are too close to rank with confidence. DFT often gives a metal weak moments that the real one lacks, so this one's may not be real."]}, "run_times": {"this_property": ["r²SCAN relaxation in a fixed cell, 9 runs (10 atoms, 400 k-points, spin-polarised): from 57 s (4 steps) to 1.9 min (5 steps) on 16 vCPUs (AMD EPYC), summing to 12 min."]}}